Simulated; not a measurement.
{"formula": "YInSeS", "space_group": "R3m", "property": "refractive index and optical absorption", "method": {"name": "r²SCAN+rVV10 by independent particles, moved to HSE06's gap, without excitons, local fields, phonons or spin–orbit coupling", "program": "dft", "known_error": "In our tests on 54 crystals with direct gaps over 1.2 eV, it missed the refractive index measured below the gap by 3% on average, while Abbe numbers were about a quarter too high, and absorption near the edge was often only half the measured."}, "notes": ["Local fields would lower the index and the absorption most for light polarised perpendicular to its layers. In our tests on four layered semiconductors, that index less the one within the layers was 0.2 to 0.6 too high, so a large birefringence may be half the real one, and a small one many times too small or of the wrong sign.", "The onsets share the error of HSE06's gap. In our tests on 150 semiconductors to which it gave 1 to 4 eV, HSE06 missed the measured gap by 0.3 eV on average, and was up to about 1 eV too narrow in ionic ones.", "Coordinates of k are in the reciprocal axes of the conventional cell."], "caution": "The crystal's structure or ground state is in some doubt; see the notes after the results.", "structure": {"cell": {"a": 4.032, "c": 23.088}, "sites": [["Y", "3a", 0, 0, 0], ["In", "3a", 0, 0, 0.169], ["Se", "3a", 0, 0, 0.591], ["S", "3a", 0, 0, 0.3925]], "relaxed_in": "r²SCAN+rVV10", "starting_structure": "a calculated one from the Alexandria database"}, "values": {"refractive_index_at_long_wavelengths": 2.82, "electronic_permittivity": 7.97, "refractive_index_at_589_nm": 3.22, "refractive_index_at_589_nm_by_polarisation": {"across c": 3.14, "along c": 3.37}, "birefringence_at_long_wavelengths": 0.154, "birefringence_at_589_nm": 0.231, "abbe_number": null, "onset_of_direct_absorption_at_1_per_μm_eV": 2.62, "onset_above_band_gap_eV": 1.2, "onset_of_direct_absorption_at_10_per_μm_eV": 2.64, "direct_absorption_at_589_nm_per_μm": 0, "efficiency_of_an_ideal_solar_cell_0.5_μm_thick_by_direct_absorption_percent": 4.7}, "ground_state": {"method": "r²SCAN+rVV10", "program": "dft", "energy_above_hull_meV_per_atom": 86, "magnetic_order": "none"}, "notes_on_the_results": {"notes": ["Every transition is moved up by 0.40 eV, which makes the least direct gap 2.62 eV, as in HSE06. The band gap in HSE06 is 1.42 eV, and without phonons nothing is absorbed between the two.", "The transition across r²SCAN+rVV10's least direct gap, at the zone-boundary point k = (0, 0.5, 1), is allowed: its Kane energy 2|p|²/m is 3.27 eV, as a mean over polarisations (2.3 across c and 5.3 along c).", "Up to 10 eV, the mean ε₂, smoothed by 0.1 eV, has peaks of 9.2 at 3.2 eV, 16 at 4.2 eV and 3.2 at 8.6 eV.", "The mean index rises by 0.6549 from 656 to 486 nm, for an Abbe number of 3.4, which doesn't count, since the crystal absorbs at or near those wavelengths.", "Sunlight (AM1.5G) offers 32.0 mA/cm² above the band gap of 1.42 eV, of which a film 500 nm thick on a mirror, with no reflection at its front, absorbs 4.8 by direct transitions. With only the radiative loss of a perfect absorber with that gap, a film's efficiency would be 4.7%. With so indirect a gap a real film also absorbs with a phonon's help, as silicon does, and could be far more efficient.", "The remaining notes are on the crystal's structure and ground state.", "At its size, the gap in r²SCAN+rVV10 is typically 20 to 40% too narrow, by our tests, and can be under half the real one."]}, "run_times": {"this_property": ["HSE06 single point with band energies (4 atoms, 196 k-points, bands at 3 k-points): 20 s on 16 vCPUs (AMD EPYC).", "r²SCAN+rVV10 single point with independent-particle optics (4 atoms, 196 k-points, 49 bands, k·p interpolation between the k-points): 18 s on 4 vCPUs (AMD EPYC).", "r²SCAN+rVV10 single point with independent-particle optics (4 atoms, 196 k-points, 1 k-point for the optics, 13 empty bands): 15 s on 4 vCPUs (AMD EPYC).", "Together these used 7.5 vCPU-minutes."]}}